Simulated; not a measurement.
{"formula": "La2Rh3Sn5", "space_group": "Ibam", "property": "phonon spectrum", "method": {"name": "harmonic phonons by finite displacements in r²SCAN", "program": "The DFT code for the forces and phonopy 4.13 for the interpolation, with our own scripts for the force constants and sums", "known_error": "In our tests on crystals that r²SCAN makes magnetic metals, the highest optical frequency at Γ, without any longitudinal shift, was typically 4% from the measured one and at worst 19% (12 crystals), but it gave a stable ferromagnet (hcp Co) a large imaginary mode in two programs."}, "notes": ["The force constants are from frozen waves at 6 distinct wavevectors, on a superlattice that is at least 12 Å across.", "The k-mesh stands for a supercell 37 Å across, and not the 48 or more that we aim at in a metal, to keep within our limits on one calculation's memory and time.", "Its magnetic state has less symmetry than its space group, as has any distortion that comes with it, which can split modes, and where it makes two kinds of one named point, the softer is listed.", "The electrons are smeared by 0.15 eV, which weakens any anomaly that comes from the Fermi surface.", "The sums over the modes are given whether or not the crystal survives to each temperature, and leave out anharmonicity, thermal expansion, the electrons' part and the spins' part.", "The k-points can move a metal's low modes far: in our tests a denser mesh raised one by half in one metal, and made a large imaginary one real in another.", "The spectrum is that of this magnetic state, and weak moments that the real metal lacks could hide an instability.", "An instability that the Fermi surface causes between the calculated wavevectors could be missed, as could a weak one to a uniform strain.", "The Debye temperature is that of a Debye spectrum with the same mean frequency, and can lie far from the usual one, which rests on the sound waves.", "The dispersion's lines are in the reciprocal axes of the conventional cell, and run from Γ up to the wave that doubles the primitive cell. A point with * is interpolated, which is least sure for the lowest branches, and can make a real mode imaginary. The moments make some equivalent directions unlike. Each line is only one of those, and its indices don't say which.", "Wavevectors q are in the reciprocal axes of the conventional cell. After ≡ comes the shortest equivalent one.", "The values leave out spin–orbit coupling."], "caution": "The crystal's structure or ground state is in some doubt; see the notes after the results.", "structure": {"cell": {"a": 10.927, "b": 12.909, "c": 6.456}, "sites": [["La", "8j", 0.2295, 0.3579, 0], ["Rh", "4a", 0, 0, 0.25], ["Rh", "8j", 0.1075, 0.6399, 0], ["Sn", "4b", 0.5, 0, 0.25], ["Sn", "8g", 0, 0.225, 0.25], ["Sn", "8j", 0.1642, 0.0891, 0]], "relaxed_in": "r²SCAN", "starting_structure": "a measured one from the Crystallography Open Database"}, "values": {"has_imaginary_modes": false, "highest_frequency_cm-1": 227, "optical_frequencies_at_gamma_cm-1": [54, 55, 56, 60, 62, 63, 67, 69, 70, 73, 75, 83, 85, 87, 90, 90, 91, 92, 92, 96, 98, 99, 104, 113, 117, 119, 122, 127, 127, 127, 128, 138, 139, 141, 143, 150, 153, 155, 160, 160, 164, 165, 166, 167, 170, 171, 174, 185, 187, 188, 189, 190, 199, 218, 223, 223, 226], "frequencies_at_zone_boundary_cm-1": {"q = (1/2, 1/2, 0)": [33, 36, 41, 44, 51, 54, 57, 64, 64, 65, 70, 77, 77, 80, 80, 83, 84, 85, 87, 93, 96, 96, 100, 101, 104, 107, 107, 112, 115, 115, 123, 124, 124, 126, 132, 134, 148, 150, 150, 150, 154, 155, 162, 162, 165, 166, 172, 173, 174, 177, 180, 183, 187, 188, 192, 198, 220, 221, 226, 226], "q = (0, 0, 1) ≡ (0, 1, 0)": [42, 49, 50, 51, 54, 59, 60, 64, 64, 66, 68, 68, 70, 78, 83, 85, 87, 92, 92, 93, 94, 95, 100, 104, 108, 110, 112, 115, 115, 115, 115, 122, 123, 126, 129, 133, 137, 137, 148, 148, 159, 162, 164, 165, 167, 169, 169, 171, 173, 175, 178, 182, 188, 188, 198, 199, 216, 223, 226, 226], "q = (1/2, 0, 1/2)": [48, 48, 57, 57, 60, 60, 64, 64, 68, 68, 71, 71, 79, 79, 80, 80, 86, 86, 88, 88, 92, 92, 101, 101, 108, 108, 112, 112, 116, 116, 124, 124, 128, 128, 136, 136, 148, 148, 151, 151, 158, 158, 161, 161, 167, 167, 169, 169, 179, 180, 183, 183, 187, 187, 192, 192, 222, 222, 223, 223], "q = (0, 1/2, 1/2)": [48, 48, 54, 54, 60, 60, 62, 62, 68, 68, 73, 73, 79, 79, 80, 80, 87, 87, 90, 90, 95, 95, 96, 96, 106, 106, 115, 115, 119, 119, 123, 123, 130, 130, 133, 133, 146, 146, 154, 154, 158, 158, 160, 160, 168, 168, 170, 170, 179, 179, 183, 183, 188, 188, 191, 191, 221, 221, 223, 223]}, "dispersion_cm-1": {"(ζ, 0, 0)": {"ζ = 0": [0, 0, 0, 54, 55, 56, 61, 62, 63, 67, 69, 71, 73, 75, 83, 85, 87, 90, 90, 91, 92, 92, 96, 98, 99, 104, 113, 117, 119, 122, 127, 127, 127, 128, 138, 139, 141, 143, 150, 153, 155, 160, 160, 164, 165, 166, 167, 170, 171, 174, 185, 187, 188, 189, 190, 199, 218, 223, 223, 226], "ζ = 1/2*": [30, 34, 45, 46, 49, 57, 60, 62, 62, 65, 71, 72, 73, 76, 77, 82, 83, 85, 91, 94, 97, 99, 100, 103, 105, 105, 115, 115, 115, 119, 121, 121, 123, 124, 127, 136, 139, 146, 152, 153, 159, 159, 161, 164, 166, 167, 169, 172, 174, 178, 180, 181, 186, 188, 193, 198, 220, 221, 225, 227], "ζ = 1": [42, 49, 50, 51, 54, 59, 60, 64, 64, 66, 68, 68, 70, 78, 83, 85, 87, 92, 92, 93, 94, 95, 100, 104, 108, 110, 112, 115, 115, 115, 115, 122, 123, 126, 129, 133, 137, 137, 148, 148, 159, 162, 164, 165, 167, 169, 169, 171, 173, 175, 178, 182, 188, 188, 198, 199, 216, 223, 226, 226]}, "(0, ζ, 0)": {"ζ = 0": [0, 0, 0, 54, 55, 56, 61, 62, 63, 67, 69, 71, 73, 75, 83, 85, 87, 90, 90, 91, 92, 92, 96, 98, 99, 104, 113, 117, 119, 122, 127, 127, 127, 128, 138, 139, 141, 143, 150, 153, 155, 160, 160, 164, 165, 166, 167, 170, 171, 174, 185, 187, 188, 189, 190, 199, 218, 223, 223, 226], "ζ = 1/2*": [29, 31, 51, 54, 56, 56, 57, 58, 61, 63, 67, 71, 72, 75, 81, 86, 86, 87, 91, 93, 95, 96, 98, 101, 107, 109, 112, 115, 118, 119, 121, 122, 123, 125, 132, 133, 144, 149, 150, 151, 153, 158, 162, 164, 165, 166, 166, 173, 173, 174, 182, 184, 188, 188, 194, 199, 217, 223, 225, 226], "ζ = 1": [42, 49, 50, 51, 54, 59, 60, 64, 64, 66, 68, 68, 70, 78, 83, 85, 87, 92, 92, 93, 94, 95, 100, 104, 108, 110, 112, 115, 115, 115, 115, 122, 123, 126, 129, 133, 137, 137, 148, 148, 159, 162, 164, 165, 167, 169, 169, 171, 173, 175, 178, 182, 188, 188, 198, 199, 216, 223, 226, 226]}, "(0, 0, ζ)": {"ζ = 0": [0, 0, 0, 54, 55, 56, 61, 62, 63, 67, 69, 71, 73, 75, 83, 85, 87, 90, 90, 91, 92, 92, 96, 98, 99, 104, 113, 117, 119, 122, 127, 127, 127, 128, 138, 139, 141, 143, 150, 153, 155, 160, 160, 164, 165, 166, 167, 170, 171, 174, 185, 187, 188, 189, 190, 199, 218, 223, 223, 226], "ζ = 1/2*": [48, 50, 55, 56, 59, 60, 61, 64, 68, 70, 73, 76, 76, 79, 79, 83, 83, 84, 87, 90, 92, 93, 99, 99, 104, 112, 113, 114, 114, 122, 126, 127, 127, 129, 134, 135, 140, 150, 152, 154, 156, 160, 161, 161, 166, 167, 168, 172, 179, 182, 182, 184, 184, 189, 191, 191, 221, 221, 222, 224], "ζ = 1": [42, 49, 50, 51, 54, 59, 60, 64, 64, 66, 68, 68, 70, 78, 83, 85, 87, 92, 92, 93, 94, 95, 100, 104, 108, 110, 112, 115, 115, 115, 115, 122, 123, 126, 129, 133, 137, 137, 148, 148, 159, 162, 164, 165, 167, 169, 169, 171, 173, 175, 178, 182, 188, 188, 198, 199, 216, 223, 226, 226]}}, "density_of_states": {"bin_width_cm-1": 20, "percent_of_modes": [0, 1, 8, 14, 15, 11, 11, 10, 13, 10, 1, 6]}, "mean_frequency_cm-1": 125, "mean_frequency_by_element_cm-1": {"La": 94, "Rh": 137, "Sn": 129}, "debye_temperature_of_the_mean_frequency_K": 239, "widest_gap_cm-1": 17, "branch_groups": [{"branches": 56, "range_cm-1": [0, 199], "kinetic_energy_percent": {"Sn": 50, "Rh": 29, "La": 21}}, {"branches": 4, "range_cm-1": [216, 227], "kinetic_energy_percent": {"Sn": 50, "Rh": 50}}], "zero_point_energy_meV_per_atom": 23.2, "vibrational_free_energy_meV_per_atom": {"50 K": 22, "100 K": 16, "200 K": -9, "298 K": -45, "600 K": -202, "1000 K": -469}, "vibrational_entropy_J_per_K_mol_atoms": {"50 K": 5.8, "100 K": 16.2, "200 K": 31.0, "298 K": 40.5, "600 K": 57.6, "1000 K": 70.3}, "isochoric_heat_capacity_J_per_K_mol_atoms": {"50 K": 10.7, "100 K": 18.9, "200 K": 23.1, "298 K": 24.1, "600 K": 24.7, "1000 K": 24.9}, "isochoric_specific_heat_at_298_K_J_per_g_K": 0.204, "mean_on_site_force_constant_N_per_m": {"La": 80, "Rh": 131, "Sn": 135}, "rms_displacement_along_one_axis_at_298_K_Å": {"La": 0.093, "Rh": 0.091, "Sn": 0.087}, "rms_displacement_along_one_axis_at_0_K_Å": {"La": 0.038, "Rh": 0.039, "Sn": 0.037}, "rms_displacement_by_axis_at_298_K_Å": {"La": {"a": 0.093, "b": 0.088, "c": 0.098}, "Rh": {"a": 0.088, "b": 0.086, "c": 0.097}, "Sn": {"a": 0.087, "b": 0.088, "c": 0.087}}}, "ground_state": {"method": "r²SCAN", "program": "dft", "energy_above_hull_meV_per_atom": 0, "magnetic_order": "antiferromagnetic", "kind_of_order_is_decided_in_this_method": false}, "notes_on_the_results": {"notes": ["The zone's boundary is listed only where a wave doubles the cell. The softest mode there has 54% of its kinetic energy on Sn, 30% on Rh and 16% on La.", "The forces are those of its calculated antiferromagnetic order at 0 K.", "The remaining notes are on the crystal's structure and ground state.", "Learned potentials relaxed some other structures of this formula and put them higher, and DFT didn't calculate them, so one may still be lower.", "The magnetic order is undecided, since the lowest states are too close to rank with confidence. DFT often gives a metal weak moments that the real one lacks, so this one's may not be real."]}, "run_times": {"this_property": ["r²SCAN single point, 57 runs (40 atoms, 64 k-points, spin-polarised): 81 s to 8.1 min each on 16 vCPUs, summing to 3.4 h.", "r²SCAN single point, 97 runs (80 atoms, 32 k-points, spin-polarised): 2.0 to 9.2 min each on 32 vCPUs, summing to 8.2 h.", "phonopy, phonon spectrum and thermal properties from given force constants (20 atoms): 2 s on 4 vCPUs (AMD EPYC).", "phonopy, phonon density of states from given force constants (20 atoms): 1 s on 4 vCPUs (AMD EPYC).", "phonopy, phonon dispersion from given force constants (20 atoms): 1 s on 4 vCPUs (AMD EPYC).", "Together these used 316 vCPU-hours."]}}